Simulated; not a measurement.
{"formula": "Co0.5Ni1.5MnSn", "space_group": "Fm-3m", "property": "random alloy", "of": {"alloy": "(Co1-xNix)2MnSn", "x": 0.75}, "method": {"name": "r²SCAN on a special quasirandom cell of 64 atoms, at 0 K and without the entropy of mixing", "program": "The DFT code, and icet 4.0 for the arrangement", "known_error": "We have no test on such alloys, and in our tests on eight alloys of two metals, the mixing energy missed the measured or fitted one by 17 meV per atom on average, and by 48 in Cu–Au."}, "notes": ["In our tests on metals, r²SCAN made strong magnets' moments 14% too large on average, and gave moments to many that have no magnetic order, which can also shift a mixing energy.", "The distances are means over each shared site's 8 nearest atoms.", "r²SCAN puts the magnetic metals Cr, Fe and Co too low in energy beside many of their compounds, so one that has been made can seem unstable, most of all where that element is among its competing phases. In our tests, the formation energies of CoSb, Co₂P, Zr₂Co, HfCo₂, FeGe, FeSi and Cr₃Si lay about 0.1 to 0.2 eV per atom above measured ones, but those of Pt's alloys with Cr or Fe (CrPt₃, FePt, FePt₃ and Fe₃Pt) lay about as far below. r²SCAN puts grey tin, the reference for Sn, about 0.1 eV per atom too far below white tin, the metal (against the real difference in Mehl et al., arXiv:2010.07168). So a metal's formation energy can be about 0.1 eV too high for each Sn atom, as our fit to measured intermetallics also finds, with a wide scatter. That changes its energy above the hull only where elemental Sn is a competing phase."], "structure": {"cell": {"a": 6.021}, "sites": [[{"Co": 0.25, "Ni": 0.75}, "8c", 0.25, 0.25, 0.25], ["Mn", "4a", 0, 0, 0], ["Sn", "4b", 0.5, 0.5, 0.5]], "relaxed_in": "r²SCAN", "starting_structure": "one between the relaxed Co2MnSn and Ni2MnSn, both begun in the structure of Co2MnSn, which is a measured one from the Crystallography Open Database"}, "values": {"mixing_energy_meV_per_atom": -8.6, "interaction_parameter_eV_per_shared_site": -0.092, "formation_energy_eV_per_atom": -0.222, "net_spin_moment_μB_per_atom": 1.26, "mean_sizes_of_spin_moments_in_atomic_spheres_μB": {"Co": 1.52, "Ni": 0.37, "Mn": 3.76}, "density_g_per_cm3": 8.86, "volume_Å3_per_atom": 13.64, "volume_above_vegards_law_percent": 0.9, "mean_nearest_neighbour_distances_Å": {"Co–Mn": 2.6, "Co–Sn": 2.62, "Ni–Mn": 2.61, "Ni–Sn": 2.6}}, "ground_state": {"method": "r²SCAN", "program": "dft", "energy_above_hull_meV_per_atom": 18}, "notes_on_the_results": {"notes": ["Among measured and predicted phases the hull is of NiSn (P6_3/mmc), Mn8Co3Ni5 (Pm-3m) and MnCoNiSn (F-43m), and lies 27 meV per atom below the end members in this structure, from which the mixing energy is taken.", "The mixing energy takes the end members on their usual meshes, and would be −9.2 meV per atom with them on the cell's own k-points. In our tests on small cells of metals, the k-points left errors of up to 4 meV per atom in the mixing energy.", "The cell's spins were started in the ferromagnetic order that was found for Ni2MnSn, but any on Co as they lie in Co2MnSn. No other start was tried, so a lower state may exist, and a real alloy's spins may be disordered. The mixing energy is taken from each end member's own lowest state, which for Co2MnSn is ferromagnetic.", "The structure is the supercell's average, in Co2MnSn's symmetry, and the atoms lie up to 0.09 Å from its sites. A learned potential took the relaxation's first steps, and DFT finished it.", "The formation energy is relative to ferromagnetic fcc Co (lower in r²SCAN than its usual form), ferromagnetic fcc Ni, antiferromagnetic δ-Mn (lower in r²SCAN than its usual form) and grey Sn."]}, "run_times": {"this_property": ["r²SCAN single point, 10 runs (spin-polarised): from 4 s (4 atoms, 6×6×6 k-mesh) to 51 s (8 atoms, 864 k-points) on 4 vCPUs, summing to 3.0 min.", "r²SCAN relaxation, 4 runs (spin-polarised): from 6 s (4 atoms, 9×9×9 k-mesh, 4 steps) to 2.0 min (8 atoms, 392 k-points, 9 steps) on 4 vCPUs, summing to 2.9 min.", "r²SCAN relaxation (16 atoms, 200 k-points, spin-polarised, 5 steps): 18 s on 16 vCPUs (AMD EPYC).", "r²SCAN single point, 2 runs (spin-polarised, light settings): 29 s (4 atoms, 1,024 k-points) and 2.6 min (8 atoms, 512 k-points) on 4 vCPUs (Intel Xeon).", "r²SCAN single point with band energies (4 atoms, 16×16×16 k-mesh, bands at 145 k-points, spin-polarised): 16 s on 4 vCPUs (Intel Xeon 6975P-C).", "r²SCAN single point with density of states (4 atoms, 14×14×14 k-mesh, spin-polarised): 5 s on 16 vCPUs (AMD EPYC).", "r²SCAN+SOC single point with density of states (4 atoms, 14×14×14 k-mesh): 2.7 min on 4 vCPUs (AMD EPYC 9R45).", "The learned potential PET-OMat, first guess at the structure, which DFT may not use (4 atoms): 7 s on 4 vCPUs (Intel Xeon).", "r²SCAN single point, 9 runs (spin-polarised): from 4 s (4 atoms, 9×9×9 k-mesh, light settings) to 45 s (16 atoms, 256 k-points, light settings) on 4 vCPUs, summing to 2.3 min.", "r²SCAN single point (64 atoms, 5×5×5 k-mesh, spin-polarised): 11 min on 16 vCPUs (AMD EPYC).", "r²SCAN relaxation, 3 runs (spin-polarised): from 9 s (4 atoms, 9×9×9 k-mesh, 5 steps) to 25 s (4 atoms, 16×16×16 k-mesh, 4 steps) on 4 vCPUs, summing to 48 s.", "r²SCAN relaxation (64 atoms, 48 k-points, spin-polarised, 6 steps): 13 min on 16 vCPUs (AMD EPYC).", "r²SCAN single point with band energies (4 atoms, 16×16×16 k-mesh, bands at 145 k-points, spin-polarised): 15 s on 4 vCPUs (Intel Xeon 6975P-C).", "The learned potential PET-OMat, relaxations of the shaken end members, with the choice of their supercell (64 atoms): 18 s on 4 vCPUs (Intel Xeon).", "icet and the learned potential PET-OMat, search for a special quasirandom structure, and its relaxation to start DFT from (64 atoms): 17 s on 4 vCPUs (Intel Xeon).", "Together these used 7.5 vCPU-hours.", "Of these, the runs added for a random alloy's supercell (methods run: r²SCAN, a learned potential) used 7.3 vCPU-hours.", "A calculation may also rest on runs that weren't added for it.", "Its runs, timed or not, include those on its pure end members."]}}